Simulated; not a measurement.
{"material": "amorphous La₄₂Ta₃₁Ge₂₇ oxide", "family": "optical oxide films and glasses", "design": {"base": "La", "second": "Ge", "second_percent": 27, "third": "Ta", "third_percent": 31, "fourth": null, "fourth_percent": 0}, "nominal_atomic_percent": {"Ge": 9.17, "La": 14.26, "O": 66.04, "Ta": 10.53}, "method": "One cell of this glass, which learned potentials quenched from the melt and DFT then relaxed. One cell's values scatter about the glass's. Springs kept the hot anions from pairing. So fast a quench leaves more disorder than a real glass has, and the composition may really crystallise or unmix. VASP then calculated the cells in r²SCAN+rVV10 at one k-point, without spin. A cell counts as relaxed if no force is over 0.15 eV/Å. A learned potential proposes how the ions follow a strain or a field, and directions in which it slides are pinned. That can leave one cell's modulus a fifth too high. The moduli are Voigt's averages, an upper bound. Neighbours are counted within 1.32 times the cation's usual distance to its three nearest anions, and their means are over the cations. The mean bond length averages each kind of bond's median. The formation energy is from the elements' crystals and molecules, whose runs had their own cutoff and k-meshes, with no correction. The electrons' responses are plain r²SCAN's. The spectrum is of independent electrons on a finer mesh, with the empty bands raised by HSE06's shift. Tauc's line is fitted where α is 30,000 to 200,000 per cm, and no gap is given where it ends well below the cells' lowest transitions. The index is at 633 nm, from ε∞ in a finite field, with that spectrum's dispersion.", "check_against_measurements": {"summary": "Against measurements on dense films and bulk glasses of oxides and oxynitrides, this method's mean error, and its root-mean-square error in a change, were: density 1% low and 5% (45 cases); Young's modulus 18% low and 21% (29 cases); index 1% high and 3% (34 cases); dielectric constant κ 3% low and 37% (76 cases); Tauc gap 13% low and 23% (31 cases, and 1 with no value). Over amorphous materials of all sorts, they were 1% high and 2% for 50 bond lengths, and 1% high and 13% for 53 coordination numbers. No formation energy or thermal conductivity was compared.", "properties": {"density": {"bar": "met", "least_change_taken_as_resolved": "12%"}, "Young's modulus": {"bar": "missed, with an error in a change of 21% (23% among films), against a bar of 11% and 64% for predicting no change", "least_change_taken_as_resolved": "26%"}, "refractive index": {"bar": "missed, with an error in a change of 4.1% among films, against a bar of 3.5% and 19% for predicting no change", "least_change_taken_as_resolved": "7%"}, "dielectric constant κ": {"bar": "missed, with an error in a change of 37% (45% among films), against a bar of 15% and 90% for predicting no change", "least_change_taken_as_resolved": "57%"}, "Tauc gap": {"bar": "missed, with an error in a change of 23%, against a bar of 9% and 39% for predicting no change", "least_change_taken_as_resolved": "26%"}, "mean bond length": {"bar": "missed, with an error in a change of 2.7% among films, against a bar of 2% and 22% for predicting no change", "least_change_taken_as_resolved": "4%"}, "mean coordination number": {"bar": "missed, with an error in a change of 13% (15% among films), against a bar of 10% and 69% for predicting no change", "least_change_taken_as_resolved": "17%"}}}, "known_limit": "In the comparison with measurements, five of nine films with much La or Zr had a calculated κ of 1.6 to 1.8 times the measured one, though two of LaLuO₃ had a third too little. So a rise in κ that comes from adding either may not be real.", "atoms_in_the_cell": {"Ge": 9, "La": 14, "O": 64, "Ta": 10}, "density_g_per_cm3": 6.256, "youngs_modulus_gpa": 74.322, "mean_coordination": 5.909, "mean_bond_length_angstrom": 2.229, "formation_energy_ev_per_atom": -3.031, "bulk_modulus_gpa": 63.147, "shear_modulus_gpa": 28.501, "failures": [], "structure_from_the_learned_potential": {"cubic_cell_side_angstrom": 11.359, "positions_angstrom": {"Ge": [[0.491, 11.255, 0.384], [1.361, 8.521, 9.215], [5.472, 9.036, 4.169], [6.512, 5.24, 9.449], [6.567, 7.533, 10.931], [7.348, 8.106, 6.477], [9.353, 10.29, 9.871], [5.658, 1.051, 2.168], [7.933, 3.318, 7.323]], "La": [[5.688, 4.969, 1.401], [0.467, 5.152, 3.563], [10.828, 8.097, 0.944], [2.828, 2.493, 0.724], [4.72, 9.155, 8.198], [8.406, 7.097, 3.265], [4.378, 0.953, 5.579], [2.144, 9.473, 5.234], [7.612, 1.948, 11.079], [3.998, 9.652, 0.883], [5.314, 5.288, 5.376], [9.77, 6.723, 8.591], [2.692, 6.124, 10.884], [8.274, 11.016, 3.322]], "O": [[5.092, 7.332, 4.03], [4.165, 7.214, 1.32], [5.717, 0.183, 7.518], [10.157, 11.044, 11.241], [0.324, 5.267, 6.332], [3.165, 2.255, 9.141], [6.945, 4.132, 10.731], [0.298, 0.633, 1.976], [7.016, 4.761, 3.558], [9.459, 8.607, 10.122], [7.255, 7.034, 1.094], [0.025, 9.861, 6.154], [7.121, 0.386, 1.399], [8.682, 2.254, 3.259], [5.685, 2.611, 1.352], [1.32, 1.034, 10.686], [3.036, 7.986, 6.901], [6.939, 3.429, 5.867], [2.368, 5.391, 8.509], [7.761, 11.111, 9.797], [7.881, 4.8, 8.21], [9.256, 9.128, 2.554], [7.202, 8.914, 4.854], [9.624, 10.781, 8.184], [3.788, 4.357, 0.334], [0.156, 2.955, 4.853], [1.337, 9.777, 0.675], [5.969, 1.046, 3.886], [10.533, 0.49, 4.504], [3.054, 8.904, 3.154], [0.66, 7.614, 7.812], [1.807, 3.075, 7.126], [1.118, 4.103, 11.169], [8.835, 7.264, 6.422], [5.878, 7.248, 6.812], [5.161, 4.578, 8.483], [7.458, 6.844, 9.501], [3.757, 10.951, 9.942], [5.337, 6.248, 10.528], [2.893, 11.163, 7.311], [1.471, 2.949, 2.678], [9.568, 4.963, 4.253], [1.683, 6.534, 1.936], [4.585, 9.879, 5.425], [3.898, 5.218, 3.368], [8.383, 0.103, 6.094], [1.049, 10.249, 9.144], [9.351, 3.165, 6.278], [3.265, 5.145, 6.294], [10.731, 3.926, 8.558], [7.764, 1.928, 8.349], [1.854, 6.922, 4.78], [4.05, 0.514, 1.672], [9.761, 2.672, 11.236], [10.366, 6.509, 2.4], [9.978, 5.611, 10.724], [11.319, 1.363, 7.172], [5.757, 9.016, 10.607], [3.048, 8.279, 9.653], [7.249, 9.39, 7.703], [5.84, 9.784, 2.668], [4.416, 2.97, 6.545], [0.608, 7.437, 10.362], [2.112, 0.612, 4.424]], "Ta": [[10.391, 11.345, 6.374], [0.05, 3.386, 6.751], [1.953, 6.438, 6.748], [2.438, 0.382, 9.035], [8.325, 3.627, 4.372], [3.238, 6.966, 2.942], [10.776, 3.998, 10.472], [0.712, 1.501, 3.636], [3.478, 3.787, 7.937], [7.501, 11.337, 7.813]]}}, "structure_relaxed_by_dft": {"cubic_cell_side_angstrom": 11.297, "positions_angstrom": {"Ge": [[0.466, 11.181, 0.361], [1.328, 8.484, 9.17], [5.383, 9.011, 4.103], [6.501, 5.247, 9.382], [6.561, 7.538, 10.87], [7.276, 8.091, 6.417], [9.271, 10.232, 9.829], [5.637, 1.011, 2.163], [7.909, 3.297, 7.295]], "La": [[5.687, 4.961, 1.385], [0.471, 5.095, 3.524], [10.69, 8.002, 0.911], [2.818, 2.475, 0.696], [4.666, 9.131, 8.133], [8.375, 7.031, 3.347], [4.34, 0.959, 5.557], [2.095, 9.435, 5.202], [7.585, 1.948, 11.05], [3.95, 9.597, 0.833], [5.31, 5.239, 5.367], [9.718, 6.663, 8.488], [2.678, 6.102, 10.849], [8.254, 10.935, 3.325]], "O": [[5.112, 7.274, 3.978], [4.154, 7.162, 1.299], [5.635, 0.196, 7.504], [10.053, 10.963, 11.226], [0.309, 5.236, 6.335], [3.155, 2.258, 9.101], [6.944, 4.127, 10.659], [0.309, 0.631, 1.95], [6.997, 4.74, 3.532], [9.395, 8.545, 10.037], [7.26, 7.029, 1.094], [11.249, 9.749, 6.113], [7.119, 0.373, 1.404], [8.714, 2.226, 3.215], [5.688, 2.592, 1.364], [1.256, 1.057, 10.6], [2.996, 7.968, 6.864], [6.923, 3.396, 5.827], [2.381, 5.388, 8.461], [7.675, 11.046, 9.761], [7.879, 4.809, 8.134], [9.252, 9.038, 2.609], [7.129, 8.918, 4.805], [9.564, 10.779, 8.171], [3.81, 4.315, 0.274], [0.173, 2.935, 4.829], [1.311, 9.698, 0.668], [5.935, 1.066, 3.887], [10.495, 0.485, 4.487], [3.142, 8.86, 3.179], [0.636, 7.585, 7.756], [1.837, 3.045, 7.065], [1.11, 4.125, 11.162], [8.752, 7.219, 6.301], [5.825, 7.202, 6.77], [5.174, 4.58, 8.395], [7.439, 6.85, 9.423], [3.676, 10.907, 9.877], [5.326, 6.249, 10.459], [2.828, 11.053, 7.243], [1.497, 2.945, 2.661], [9.524, 4.938, 4.318], [1.677, 6.511, 1.92], [4.544, 9.829, 5.413], [3.899, 5.159, 3.341], [8.327, 0.127, 6.072], [0.98, 10.211, 9.113], [9.325, 3.06, 6.254], [3.241, 5.109, 6.238], [10.683, 3.845, 8.539], [7.692, 1.936, 8.351], [1.855, 6.876, 4.731], [4.022, 0.517, 1.629], [9.731, 2.659, 11.279], [10.279, 6.394, 2.367], [9.893, 5.585, 10.649], [0.041, 1.316, 7.166], [5.726, 9.012, 10.549], [3.019, 8.263, 9.625], [7.202, 9.345, 7.674], [5.787, 9.795, 2.621], [4.426, 2.985, 6.476], [0.585, 7.37, 10.298], [2.126, 0.586, 4.386]], "Ta": [[10.327, 11.279, 6.362], [0.059, 3.337, 6.731], [1.931, 6.402, 6.711], [2.364, 0.408, 8.948], [8.297, 3.578, 4.343], [3.239, 6.91, 2.942], [10.713, 3.972, 10.453], [0.718, 1.487, 3.607], [3.481, 3.779, 7.89], [7.431, 11.296, 7.788]]}}, "run_times": ["melt and quench on the learned potential PET-MAD-S 1.6 (with VASP's single points, to correct its pressure), 6 runs (97 to 103 atoms): 7,733 to 12,405 s each on 4 vCPUs (AMD EPYC).", "r²SCAN+rVV10 relaxation in VASP, 6 runs (97 to 103 atoms): 674 to 10,250 s each on 16 vCPUs (AMD EPYC, Intel Xeon).", "r²SCAN response to a field in VASP, 4 runs (97 to 103 atoms): 2,422 to 4,759 s each on 16 vCPUs (AMD EPYC, Intel Xeon).", "r²SCAN+rVV10 force constants in VASP, 4 runs (97 to 103 atoms): 1,646 to 2,593 s each on 16 vCPUs (AMD EPYC, Intel Xeon).", "r²SCAN+rVV10 elastic constants in VASP, 6 runs (97 to 103 atoms): 2,486 to 6,959 s each on 16 vCPUs (AMD EPYC, Intel Xeon).", "HSE06 levels in VASP, 4 runs (97 to 103 atoms): 419 to 588 s each on 16 vCPUs (AMD EPYC, Intel Xeon).", "r²SCAN optical spectrum in VASP, 4 runs (97 to 103 atoms): 819 to 1,681 s each on 16 vCPUs (AMD EPYC, Intel Xeon)."]}